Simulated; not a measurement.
{"title": "Electromigration: the electrons' wind on dissolved Sn as it jumps into a vacancy of Ag", "method": "Plane-wave PAW DFT, at 570 eV with a Fermi–Dirac smearing of 0.1 eV and no spin–orbit coupling, in a cell of 64 sites at the cold lattice. r²SCAN relaxed this named jump's ends, from shaken starts, and its path, by a nudged elastic band of five images, and searched its start and top for lower electronic states. Other routes through the crystal weren't searched here. On a spline through that band, and with no further relaxation, 9 images (half of them by symmetry) gave self-consistent Hamiltonians on 5×5×5 k-points, which the program projected on s, p and d orbitals on 2×2×2. The highest energy is that of a parabola through the top three. The wind is from our own script, and not from that program. It sets each Hamiltonian into the infinite crystal, solves for the scattered waves at the Fermi level (broadened by 0.06 eV) to all orders, fills them as a current would with one relaxation time for all, and sums their work on the atom and its yielding neighbours. Between images it interpolates the Hamiltonians by a cubic, and takes more points of that wherever the force peaks. PBEsol, RPBE and LAK take the same path, scaled to each one's own volume of the crystal, and start from the same spin state. This is a jump in the bulk, whereas atoms in a thin line mostly move along its boundaries and faces. LAK's energies aren't given.", "our tests": "From cells of 64 sites to ones of 108 or 125, r²SCAN's K changed by 1 to 11% for the own atoms of Al, Cu and Mo, by 9 µΩ·cm (over half of a value near zero) for Rh's, and by 40% for Ni in NiAl. From about 100 sites to twice as many, it changed by 7% for that jump and by 4% for one of Al in CuAl2. Twice as many images changed it by 2% or less for Mn in Cu and Nb in Al3Nb, by 3 and 12 µΩ·cm (17% and nearly all, of values near zero) for Ir in IrAl and Rh in RhSi, and by 6 to 48% for Co in Cu, Rh, Ir, W and Co2Si, whose electronic state seems to switch on the way. A band of 11 images changed it by at most 5% in five crooked jumps, and twice the broadening raised Mo's by 11%. On unrelaxed jumps in PBEsol, a rough second route through the program's own linear response gave the force at the top within about 15% in Cu and Al and 35% in Mo. The single relaxation time is untested, and matters most where electrons and holes nearly cancel.", "lab check": "This method missed its lab check. Against 14 firmly measured effective charges times resistivities, nearly all in noble or simple metals, the main method had the wrong sign in 1 (sodium, whose cold cell distorted), and erred by a factor of 1.7 on average, with a wrong sign counted as tenfold. Against 14 less certain ones it had the wrong sign in 4, and the factor was 3.3. In transition metals its sign was wrong in 3 of 4. Most measurements include the direct force, and laboratories differ severalfold. We found none for Ru, Mo, Rh, Ir, W or a compound.", "host": {"formula": "Ag", "structure": "fcc", "space group": "Fm-3m (225)", "a, b and c in r²SCAN, Å": [4.105, 4.105, 4.105]}, "jump": {"sites": "from the Ag site to another", "length, Å": 2.9, "in units of a, b and c": [0.0, 0.5, 0.5]}, "result": {"about": "K is the current's work over the whole jump, divided by the jump's length, the charge e and the current density. It's negative where the atom is pushed along the electrons' flow, towards the anode, and K over the metal's resistivity is the wind's part of this jump's effective charge Z*. The field's direct force isn't in it. An element's measured Z* combines all the jumps that carry it through the crystal, and a solute's also has the flow of vacancies around it.", "the wind's coefficient K, in µΩ·cm, for a current along the jump": {"r²SCAN": -429, "PBEsol": -375, "RPBE": -461, "LAK": -535}, "K with the Fermi level 0.05 eV lower and higher, in r²SCAN": [-431, -427], "direction": "As calculated, with the current along the jump, the wind pushes it along the electrons' flow in each method, and their range is 36% of their mean.", "the size of its mean force at 10 MA/cm², in r²SCAN, eV/µm": 0.43, "the highest energy over the start, with no current, eV": {"r²SCAN": 0.46, "PBEsol": 0.5, "RPBE": 0.4}, "rates": {"about": "The common logarithm of (kT/h) exp(−E/kT), per second, for this jump once the vacancy is there, with the highest energy as E. The prefactor is assumed, so it may be a power of ten or two off. In our tests, larger cells changed such barriers by up to 7%, or by up to about 2.5 powers of ten at 105 °C.", "105 °C": {"r²SCAN": 6.8, "PBEsol": 6.2, "RPBE": 7.6}, "400 °C": {"r²SCAN": 9.7, "PBEsol": 9.4, "RPBE": 10.2}}}, "along the path, in r²SCAN": {"the atom's progress along the jump at each image, Å": [0.11, 0.39, 0.72, 1.09, 1.45, 1.81, 2.18, 2.51, 2.79], "energy at each image, eV": [0.0, 0.06, 0.23, 0.39, 0.46, 0.39, 0.23, 0.06, 0.0], "K in each stretch between images, µΩ·cm": [-422, -451, -479, -499, -500, -480, -450, -419], "its nearest atoms in r²SCAN, Å": {"at the start": ["2 Ag at 2.87", "2 Ag at 2.88", "2 Ag at 2.93", "2 Ag at 2.98", "2 Ag at 2.99", "1 Ag at 3.01"], "at the top": ["4 Ag at 2.71", "4 Ag at 3.17"]}, "the whole defect's resistivity, µΩ·cm per at.%": {"by our script, with Ziman's formula, along the jump": {"at the start": 6.46, "at the middle image": 7.81}, "at the start, as a mean over directions": {"by that formula": 5.66, "by the program's own solver, in r²SCAN": 5.53}}}, "series": ["The electrons' wind on dissolved Sn in conductors for wiring", "The electrons' wind on atoms that jump 2.90 Å into a vacancy of Ag"], "structures, in r²SCAN": {"crystal": {"primitive vectors, Å": [[0.0, 2.0523, 2.0523], [2.0523, 0.0, 2.0523], [2.0523, 2.0523, 0.0]], "atoms, Å": ["Ag 0 0 0"], "supercell, in primitive vectors": [[4, 0, 0], [0, 4, 0], [0, 0, 4]]}, "the jump's two sites, Å": [[0.0, 0.0, 0.0], [0.0, 2.0523, 2.0523]], "the atom and its nearest at the start, from its first site": ["Sn 0.002 0.08 0.082", "Ag -2.06 0.023 2.08", "Ag -2.059 2.081 0.02", "Ag 2.068 2.081 0.021", "Ag 2.07 0.02 2.081", "Ag -0.001 -2.061 2.079", "Ag 0.005 2.079 -2.059", "Ag 2.07 0.002 -2.069", "Ag 2.068 -2.071 0.002", "Ag -2.073 -2.071 0.004", "Ag -2.072 0.002 -2.072", "Ag -0.003 -2.045 -2.044", "Ag 0.004 0.024 4.092", "Ag 0.005 4.094 0.023", "Ag 4.123 0 0.003", "Ag -4.121 0.005 0", "Ag -0.005 -4.113 0.007", "Ag -0.003 0.006 -4.112"], "the atom and its nearest at the top, from its first site": ["Sn 0 1.026 1.026", "Ag 2.246 2.094 -0.045", "Ag 2.245 -0.045 2.098", "Ag -2.246 -0.042 2.097", "Ag -2.245 2.097 -0.045", "Ag 0 2.021 -1.984", "Ag 0 0.031 4.036", "Ag -0.003 -1.985 2.025", "Ag 0.003 4.037 0.028", "Ag 2.034 -2.013 0.009", "Ag -2.034 4.065 2.044", "Ag 2.036 0.008 -2.014", "Ag -2.036 2.044 4.067", "Ag -2.039 -2.016 0.008", "Ag -2.039 0.006 -2.015", "Ag 2.038 4.068 2.044", "Ag 2.039 2.046 4.068", "Ag -0.001 -2.005 -2.005", "Ag 0.001 4.057 4.057"]}, "run_times": ["r²SCAN relaxation of the perfect crystal (1 atoms): 7 s on 8 vCPUs (AMD EPYC).", "r²SCAN relaxations and nudged elastic band in the DFT code (63 atoms): 1,936 s on 16 vCPUs (AMD EPYC).", "r²SCAN single points along a jump, with their models in local orbitals, in the DFT code (63 atoms): 1,723 s on 16 vCPUs (Intel Xeon).", "PBEsol stresses of the perfect crystal, for its volume, in the DFT code (1 atoms): 8 s on 8 vCPUs (AMD EPYC).", "PBEsol single points along a jump, with their models in local orbitals, in the DFT code (63 atoms): 2,309 s on 16 vCPUs (Intel Xeon).", "RPBE stresses of the perfect crystal, for its volume, in the DFT code (1 atoms): 8 s on 8 vCPUs (AMD EPYC).", "RPBE single points along a jump, with their models in local orbitals, in the DFT code (63 atoms): 1,023 s on 16 vCPUs (AMD EPYC).", "LAK stresses of the perfect crystal, for its volume, in the DFT code (1 atoms): 7 s on 8 vCPUs (AMD EPYC).", "LAK single points along a jump, with their models in local orbitals, in the DFT code (63 atoms): 2,413 s on 16 vCPUs (Intel Xeon).", "r²SCAN residual resistivity in the DFT code (63 atoms): 119 s on 16 vCPUs (AMD EPYC)."]}